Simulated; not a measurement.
{"series": "recombinative desorption, as the crystal changes (reaction: H* + H* → H₂(g); face: (001)-2×1; cover of the other sites: H; strain: that of growth on Si; at neighbouring atoms of two dimers in one row (Si–H and Ge–H))", "what_changes": "the crystal", "about": "These values are gathered from the members' own records, and the series may have further members that aren't given here. A pair of members is compared in the methods that have both. The methods disagree on it if two put it in opposite orders, each by more than any stated margin, and it's otherwise too close to tell if one is within that margin. Signs are counted likewise. A percentage is null where the mean size is within the margin. Agreement between methods doesn't show that they're right.", "quantities": [{"quantity": "the barrier from the lowest earlier minimum on the surface to the saddle, in eV", "methods_and_checks": [{"for": ["Si", "Si₀.₇₅Ge₀.₂₅"], "about": "Plane-wave PAW DFT on slabs in the DFT code, with no zero-point terms. A learned potential proposed the structures, r²SCAN+rVV10 converged them, and any other method is a single point on those. This sort of step missed our check against measurements. Against 6 measured barriers to the desorption of H₂ from Si, Ge and diamond, and of HCl and HBr from Ge, with zero-point terms added and the lowest of our mechanisms for each, r²SCAN+rVV10 was off by 0.33 eV on average (15% of their mean size), and too high in 4. On the same structures the error was 0.34 eV (15%) in HSE06-D3(BJ), 0.43 eV (19%) in rev-vdW-DF2, 0.49 eV (21%) in RPBE. Of 8 differences over 0.3 eV between those cases, r²SCAN+rVV10 had the right sign in 8, and was off by 0.63 eV (39%) on average. Most of the references rest on desorption peaks with an assumed prefactor, and are uncertain by about 15%. The largest misses, on diamond, are each for one mechanism. RPBE has no dispersion term, so can put a state that dispersion binds, as it does a large adsorbed molecule, far too high. The methods' agreement is therefore also counted without it."}, {"for": ["Si₀.₅Ge₀.₅"], "about": "Plane-wave PAW DFT on slabs in the DFT code, with no zero-point terms. A learned potential proposed the structures, r²SCAN+rVV10 converged them, and any other method is a single point on those. This sort of step missed our check against measurements. Against 6 measured barriers to the desorption of H₂ from Si, Ge and diamond, and of HCl and HBr from Ge, with zero-point terms added and the lowest of our mechanisms for each, r²SCAN+rVV10 was off by 0.33 eV on average (15% of their mean size), and too high in 4. On the same structures the error was 0.34 eV (15%) in HSE06-D3(BJ), 0.43 eV (19%) in rev-vdW-DF2, 0.49 eV (21%) in RPBE. Of 8 differences over 0.3 eV between those cases, r²SCAN+rVV10 had the right sign in 8, and was off by 0.63 eV (39%) on average. Most of the references rest on desorption peaks with an assumed prefactor, and are uncertain by about 15%. The largest misses, on diamond, are each for one mechanism. RPBE has no dispersion term, so can put a state that dispersion binds, as it does a large adsorbed molecule, far too high. The methods' agreement is therefore also counted without it. A value “on a cluster” is a hybrid's on the slab, corrected to the named method on a cluster that is cut from it, and so isn't independent of that hybrid's."}], "members": [{"member": "Si", "r²SCAN+rVV10": 2.01, "HSE06-D3(BJ)": 2.02, "rev-vdW-DF2": 1.72, "RPBE": 1.76}, {"member": "Si₀.₅Ge₀.₅", "r²SCAN+rVV10": 2.03, "HSE06-D3(BJ)": 2.01, "rev-vdW-DF2": 1.67, "RPBE": 1.71, "ωB97M-V on a cluster": 2.35}, {"member": "Si₀.₇₅Ge₀.₂₅", "r²SCAN+rVV10": 2.03, "HSE06-D3(BJ)": 2.03, "rev-vdW-DF2": 1.74, "RPBE": 1.78}], "agreement": {"margin": 0.03, "all methods but RPBE and ωB97M-V on a cluster": {"on_each_member's_sign": {"agree": 3, "disagree": 0}, "on_each_pair's_order": {"agree": 0, "disagree": 0, "too_close_to_tell": 3}}, "all methods": {"on_each_member's_sign": {"agree": 3, "disagree": 0}, "on_each_pair's_order": {"agree": 0, "disagree": 0, "too_close_to_tell": 3}}, "HSE06-D3(BJ) against r²SCAN+rVV10": {"on_each_member's_sign": {"agree": 3, "disagree": 0}, "on_each_pair's_order": {"agree": 0, "disagree": 0, "too_close_to_tell": 3}, "mean_difference": -0.00333, "mean_absolute_difference_as_percent_of_the_mean_size": 0.5, "mean_absolute_difference_in_changes_between_members_as_percent_of_their_mean_size": null}, "rev-vdW-DF2 against r²SCAN+rVV10": {"on_each_member's_sign": {"agree": 3, "disagree": 0}, "on_each_pair's_order": {"agree": 0, "disagree": 0, "too_close_to_tell": 3}, "mean_difference": -0.313, "mean_absolute_difference_as_percent_of_the_mean_size": 15.5, "mean_absolute_difference_in_changes_between_members_as_percent_of_their_mean_size": null}, "RPBE against r²SCAN+rVV10": {"on_each_member's_sign": {"agree": 3, "disagree": 0}, "on_each_pair's_order": {"agree": 0, "disagree": 0, "too_close_to_tell": 3}, "mean_difference": -0.273, "mean_absolute_difference_as_percent_of_the_mean_size": 13.5, "mean_absolute_difference_in_changes_between_members_as_percent_of_their_mean_size": null}}}, {"quantity": "the largest rise on the whole way from the reactants to the products, any desorption included, in eV", "methods_and_checks": [{"for": ["Si", "Si₀.₇₅Ge₀.₂₅"], "about": "Plane-wave PAW DFT on slabs in the DFT code, with no zero-point terms. A learned potential proposed the structures, r²SCAN+rVV10 converged them, and any other method is a single point on those. This sort of step missed our check against measurements. Against 6 measured barriers to the desorption of H₂ from Si, Ge and diamond, and of HCl and HBr from Ge, with zero-point terms added and the lowest of our mechanisms for each, r²SCAN+rVV10 was off by 0.33 eV on average (15% of their mean size), and too high in 4. On the same structures the error was 0.34 eV (15%) in HSE06-D3(BJ), 0.43 eV (19%) in rev-vdW-DF2, 0.49 eV (21%) in RPBE. Of 8 differences over 0.3 eV between those cases, r²SCAN+rVV10 had the right sign in 8, and was off by 0.63 eV (39%) on average. Most of the references rest on desorption peaks with an assumed prefactor, and are uncertain by about 15%. The largest misses, on diamond, are each for one mechanism. RPBE has no dispersion term, so can put a state that dispersion binds, as it does a large adsorbed molecule, far too high. The methods' agreement is therefore also counted without it."}, {"for": ["Si₀.₅Ge₀.₅"], "about": "Plane-wave PAW DFT on slabs in the DFT code, with no zero-point terms. A learned potential proposed the structures, r²SCAN+rVV10 converged them, and any other method is a single point on those. This sort of step missed our check against measurements. Against 6 measured barriers to the desorption of H₂ from Si, Ge and diamond, and of HCl and HBr from Ge, with zero-point terms added and the lowest of our mechanisms for each, r²SCAN+rVV10 was off by 0.33 eV on average (15% of their mean size), and too high in 4. On the same structures the error was 0.34 eV (15%) in HSE06-D3(BJ), 0.43 eV (19%) in rev-vdW-DF2, 0.49 eV (21%) in RPBE. Of 8 differences over 0.3 eV between those cases, r²SCAN+rVV10 had the right sign in 8, and was off by 0.63 eV (39%) on average. Most of the references rest on desorption peaks with an assumed prefactor, and are uncertain by about 15%. The largest misses, on diamond, are each for one mechanism. RPBE has no dispersion term, so can put a state that dispersion binds, as it does a large adsorbed molecule, far too high. The methods' agreement is therefore also counted without it. A value “on a cluster” is a hybrid's on the slab, corrected to the named method on a cluster that is cut from it, and so isn't independent of that hybrid's."}], "members": [{"member": "Si", "r²SCAN+rVV10": 2.01, "HSE06-D3(BJ)": 2.05, "rev-vdW-DF2": 1.89, "RPBE": 1.76}, {"member": "Si₀.₅Ge₀.₅", "r²SCAN+rVV10": 2.07, "HSE06-D3(BJ)": 2.11, "rev-vdW-DF2": 1.93, "RPBE": 1.83}, {"member": "Si₀.₇₅Ge₀.₂₅", "r²SCAN+rVV10": 2.05, "HSE06-D3(BJ)": 2.09, "rev-vdW-DF2": 1.91, "RPBE": 1.79}], "agreement": {"margin": 0.03, "all methods but RPBE": {"on_each_member's_sign": {"agree": 3, "disagree": 0}, "on_each_pair's_order": {"agree": 1, "disagree": 0, "too_close_to_tell": 2}}, "all methods": {"on_each_member's_sign": {"agree": 3, "disagree": 0}, "on_each_pair's_order": {"agree": 1, "disagree": 0, "too_close_to_tell": 2}}, "HSE06-D3(BJ) against r²SCAN+rVV10": {"on_each_member's_sign": {"agree": 3, "disagree": 0}, "on_each_pair's_order": {"agree": 2, "disagree": 0, "too_close_to_tell": 1}, "mean_difference": 0.04, "mean_absolute_difference_as_percent_of_the_mean_size": 2.0, "mean_absolute_difference_in_changes_between_members_as_percent_of_their_mean_size": 0.0}, "rev-vdW-DF2 against r²SCAN+rVV10": {"on_each_member's_sign": {"agree": 3, "disagree": 0}, "on_each_pair's_order": {"agree": 1, "disagree": 0, "too_close_to_tell": 2}, "mean_difference": -0.133, "mean_absolute_difference_as_percent_of_the_mean_size": 6.5, "mean_absolute_difference_in_changes_between_members_as_percent_of_their_mean_size": 33.3}, "RPBE against r²SCAN+rVV10": {"on_each_member's_sign": {"agree": 3, "disagree": 0}, "on_each_pair's_order": {"agree": 1, "disagree": 0, "too_close_to_tell": 2}, "mean_difference": -0.25, "mean_absolute_difference_as_percent_of_the_mean_size": 12.2, "mean_absolute_difference_in_changes_between_members_as_percent_of_their_mean_size": 33.3}}}, {"quantity": "the reaction energy, in eV", "methods_and_checks": [{"for": ["Si", "Si₀.₇₅Ge₀.₂₅"], "about": "Plane-wave PAW DFT on slabs in the DFT code, with no zero-point terms. A learned potential proposed the structures, r²SCAN+rVV10 converged them, and any other method is a single point on those. This sort of step missed our check against measurements. Against 6 measured barriers to the desorption of H₂ from Si, Ge and diamond, and of HCl and HBr from Ge, with zero-point terms added and the lowest of our mechanisms for each, r²SCAN+rVV10 was off by 0.33 eV on average (15% of their mean size), and too high in 4. On the same structures the error was 0.34 eV (15%) in HSE06-D3(BJ), 0.43 eV (19%) in rev-vdW-DF2, 0.49 eV (21%) in RPBE. Of 8 differences over 0.3 eV between those cases, r²SCAN+rVV10 had the right sign in 8, and was off by 0.63 eV (39%) on average. Most of the references rest on desorption peaks with an assumed prefactor, and are uncertain by about 15%. The largest misses, on diamond, are each for one mechanism. RPBE has no dispersion term, so can put a state that dispersion binds, as it does a large adsorbed molecule, far too high. The methods' agreement is therefore also counted without it."}, {"for": ["Si₀.₅Ge₀.₅"], "about": "Plane-wave PAW DFT on slabs in the DFT code, with no zero-point terms. A learned potential proposed the structures, r²SCAN+rVV10 converged them, and any other method is a single point on those. This sort of step missed our check against measurements. Against 6 measured barriers to the desorption of H₂ from Si, Ge and diamond, and of HCl and HBr from Ge, with zero-point terms added and the lowest of our mechanisms for each, r²SCAN+rVV10 was off by 0.33 eV on average (15% of their mean size), and too high in 4. On the same structures the error was 0.34 eV (15%) in HSE06-D3(BJ), 0.43 eV (19%) in rev-vdW-DF2, 0.49 eV (21%) in RPBE. Of 8 differences over 0.3 eV between those cases, r²SCAN+rVV10 had the right sign in 8, and was off by 0.63 eV (39%) on average. Most of the references rest on desorption peaks with an assumed prefactor, and are uncertain by about 15%. The largest misses, on diamond, are each for one mechanism. RPBE has no dispersion term, so can put a state that dispersion binds, as it does a large adsorbed molecule, far too high. The methods' agreement is therefore also counted without it. A value “on a cluster” is a hybrid's on the slab, corrected to the named method on a cluster that is cut from it, and so isn't independent of that hybrid's."}], "members": [{"member": "Si", "r²SCAN+rVV10": 2.01, "HSE06-D3(BJ)": 2.05, "rev-vdW-DF2": 1.89, "RPBE": 1.74}, {"member": "Si₀.₅Ge₀.₅", "r²SCAN+rVV10": 2.07, "HSE06-D3(BJ)": 2.11, "rev-vdW-DF2": 1.93, "RPBE": 1.78}, {"member": "Si₀.₇₅Ge₀.₂₅", "r²SCAN+rVV10": 2.05, "HSE06-D3(BJ)": 2.09, "rev-vdW-DF2": 1.91, "RPBE": 1.77}], "agreement": {"margin": 0.03, "all methods but RPBE": {"on_each_member's_sign": {"agree": 3, "disagree": 0}, "on_each_pair's_order": {"agree": 1, "disagree": 0, "too_close_to_tell": 2}}, "all methods": {"on_each_member's_sign": {"agree": 3, "disagree": 0}, "on_each_pair's_order": {"agree": 1, "disagree": 0, "too_close_to_tell": 2}}, "HSE06-D3(BJ) against r²SCAN+rVV10": {"on_each_member's_sign": {"agree": 3, "disagree": 0}, "on_each_pair's_order": {"agree": 2, "disagree": 0, "too_close_to_tell": 1}, "mean_difference": 0.04, "mean_absolute_difference_as_percent_of_the_mean_size": 2.0, "mean_absolute_difference_in_changes_between_members_as_percent_of_their_mean_size": 0.0}, "rev-vdW-DF2 against r²SCAN+rVV10": {"on_each_member's_sign": {"agree": 3, "disagree": 0}, "on_each_pair's_order": {"agree": 1, "disagree": 0, "too_close_to_tell": 2}, "mean_difference": -0.133, "mean_absolute_difference_as_percent_of_the_mean_size": 6.5, "mean_absolute_difference_in_changes_between_members_as_percent_of_their_mean_size": 33.3}, "RPBE against r²SCAN+rVV10": {"on_each_member's_sign": {"agree": 3, "disagree": 0}, "on_each_pair's_order": {"agree": 1, "disagree": 0, "too_close_to_tell": 2}, "mean_difference": -0.28, "mean_absolute_difference_as_percent_of_the_mean_size": 13.7, "mean_absolute_difference_in_changes_between_members_as_percent_of_their_mean_size": 33.3}}}]}